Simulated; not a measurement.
{"property": "binding of a point defect to a dislocation", "host": "Si", "host_structure": "diamond-cubic", "dislocation": "perfect screw dislocation", "burgers_vector": "1/2⟨110⟩, 3.85 Å long", "line": "⟨110⟩", "form": "glide set, reconstructed with a double period, which in r²SCAN lies 0.08 eV/Å above the lowest form found", "defect": "W in place of Si", "series": ["Substitutes for Si, and its vacancy, at the perfect screw dislocation (glide set) in Si, by defect", "W in place of Si at the dislocations of Si, by dislocation", "Substitutional W at the perfect screw dislocation (glide set) in diamond-cubic elements, by host"], "definition": "The defect's energy in the perfect crystal less that at its best place found at the core, each over the same cell without it, so that a positive value means attraction. The defect is defined by the atoms added and removed, and may take any shape. The main value has the Fermi level at the middle of each method's own gap, and on each side the charge that HSE06 makes stable there, among those found. The cores' own bands keep their filling.", "cell": "A periodic cell of 576 atoms, 15.4 Å long along the line, has two straight dislocations of opposite sign. Each lies 19 Å from the nearest other, and the cell was strained to cancel its mean stress, except along the line. They were begun undissociated, and the cell is too small for widely split partials. One dislocation takes the defect.", "method": "Plane-wave PAW DFT in our DFT code, at 0 K, with no vibrations or spin–orbit coupling. Every run has a cutoff of 330 eV (the middle of its fade, and below the program's default for many elements) and Gaussian smearing of 0.01 eV. r²SCAN relaxed the structures, at its own lattice. The values in HSE06 and a dielectric-dependent r²SCAN hybrid (8.5% exact exchange, which is 1/ε∞ in r²SCAN) are single points on those. Each supercell's energy follows our DFT code's search for lower electronic states, magnetic ones included. The reference is a perfect supercell of 576 atoms with the same length along the line. Forces are under 0.02 eV/Å, at the k-point (¼, ¼, ¼). Charged cells have Kumagai and Oba's correction, with r²SCAN's static permittivity (a mean of 11.7), and the two cells are aligned by the potential at the atoms farthest from the cores. A charge counts only where our own test finds its carriers bound to the defect, and not spread through the cell or along a core. A carrier that only a hybrid's own relaxation would trap is missed.", "search": "At the core the learned potential PET-MAD made 63 relaxations, from unlike sites and from random leaps. At each charge of the main search another learned potential relaxed 43 starts. DFT relaxed 22 structures: the lowest of those and some sites picked for their strain or bonding, and at other charges its own lowest and some with a bond opened. The perfect crystal was searched likewise, with 14 in DFT.", "known_errors": "This kind of calculation missed its small check against measurements. In Si, r²SCAN binds neutral O 44% and neutral B 90% more strongly than measured, and neutral Au 53% more weakly, though measurements average over sites. A weaker check of sites, mostly against images of nitride alloys, passed with 9 of 10: in eight cases in GaN, AlN and diamond (four from one experiment) r²SCAN puts the solute on the observed side of the core, as its size alone would, and in GaN it picks the dislocation that gathers more Al, but not the one that gathers more Mg. Binding energies in other hosts, and the charge levels, are unchecked. In 15 repeats, a cell with 1.8 times the atoms changed r²SCAN's binding by 0.025 eV (3%) on average, and by up to 0.08 eV (20%) for a charged dopant in GaAs. In 5, a longer line changed it by 0.016 eV (1%) on average. In 29 random cases, two searches from different seeds, one twice as wide and neither with exchanges of atoms, gave main values within 0.05 eV in 25. For a vacancy and an interstitial in SiC they differed by 0.6 and 0.7 eV (19 and 66%). In 6 cases the energy at some charge differed by over 0.1 eV, so the other charges and the levels are less sure. On 67 bindings in 14 semiconductors, r²SCAN in VASP differed by 0.024 eV (2%) on average, and at most by 0.18 eV (43%), for Cu in InP. That leaves out five in which VASP ended in another spin state, and those in which it gave no value. In 58 tests of r²SCAN, PBEsol and RPBE on small cells, these settings gave forces within 0.5% of those at 600 eV with the default cores.", "charge": {"at_the_core": 0, "in_the_perfect_crystal": 0}, "binding_energy_eV": {"r²SCAN": 0.97, "HSE06": 1.06, "dielectric-dependent r²SCAN hybrid": 0.91}, "agreement": "All find attraction. They span 0.15 eV, or 15% of their mean size.", "by_charge": {"+2": {"r²SCAN at the core": "leaves holes in a band", "r²SCAN in the perfect crystal": "9 Si at 2.40–2.87 Å, 0.0 μB, and metastable, as freeing carriers to a band gains 0.95 eV"}, "+1": {"r²SCAN at the core": "not calculated", "r²SCAN in the perfect crystal": "9 Si at 2.41–2.91 Å, 1.0 μB, and metastable, as freeing carriers to a band gains 0.79 eV"}, "0": {"r²SCAN at the core": "6 Si at 2.38–2.84 Å, 0.0 μB", "r²SCAN in the perfect crystal": "4 Si at 2.44 Å, 2.0 μB", "binding_eV": {"r²SCAN": 0.97, "HSE06": 1.06}}, "−1": {"r²SCAN at the core": "6 Si at 2.38–2.80 Å, 1.0 μB", "r²SCAN in the perfect crystal": "4 Si at 2.41 Å, 1.0 μB", "binding_eV": {"r²SCAN": 1.18, "HSE06": 1.27}}, "−2": {"r²SCAN at the core": "6 Si at 2.36–2.91 Å, 0.0 μB, but not stable while the clean core is neutral, so the core itself may hold these carriers", "r²SCAN in the perfect crystal": "4 Si at 2.39 Å, 0.0 μB, and metastable, as freeing carriers to a band gains 0.25 eV"}}, "charge_levels": {"about": "Transitions between the charges that count, in eV above the perfect crystal's valence edge, so with no shallow, hydrogen-like ones. HSE06 has only the charges that r²SCAN makes stable, or nearly so, in or near its gap, at the core or in the crystal. The core's are given only within the window in which the clean core stays neutral, as judged by the clean array's bands and by opening a bond to trap two carriers.", "r²SCAN": {"crystal's_gap": 0.77, "in_the_perfect_crystal": "none found", "window": [0.21, 0.57], "at_the_core": "none found", "binding_eV_with_the_Fermi_level_at_the_window's_ends": [0.97, 0.97]}, "HSE06": {"crystal's_gap": 1.15, "in_the_perfect_crystal": {"0/−1": 1.11}, "window": [0.22, 0.95], "at_the_core": {"0/−1": 0.89}, "binding_eV_with_the_Fermi_level_at_the_window's_ends": [1.06, 1.12]}}, "by_place": {"about": "r²SCAN's binding at each unlike place that it relaxed, with the charge 0 there and in the perfect crystal.", "columns": ["x from the core's middle (Å)", "y", "the clean site's volume (% over the crystal's)", "nearest atoms", "binding (eV)"], "rows": [[1.2, 1.8, 1.9, "6 Si at 2.38–2.84 Å, with 0 μB, for 2 in the crystal", 0.97], [2.9, 2.1, 1.9, "5 Si at 2.42–2.66 Å", 0.81], [1.0, 3.4, 1.9, "5 Si at 2.42–2.66 Å", 0.79], [-3.3, 0.1, -3.7, "7 Si at 2.38–2.85 Å, with 0 μB, for 2 in the crystal", 0.76], [0.8, 1.4, 4.5, "6 Si at 2.38–2.80 Å, with 0 μB, for 2 in the crystal", 0.73], [3.4, 4.2, 1.9, "7 Si at 2.39–2.89 Å, with 0 μB, for 2 in the crystal", 0.69], [1.4, -0.4, 4.7, "6 Si at 2.42–2.78 Å", 0.68], [0.2, -0.7, 4.5, "5 Si at 2.33–2.61 Å, with 0 μB, for 2 in the crystal", 0.53], [0.1, -3.0, 4.9, "6 Si at 2.44–2.98 Å", 0.47], [-9.4, -9.8, 0.1, "4 Si at 2.44–2.45 Å", 0.03, "between the dislocations"]]}, "structures_in_r²SCAN": {"about": "Of the main states. Atoms are given in Å from the guest, with z along the line, and at the core y normal to {111}. The crystal's nearest neighbours are 2.36 Å apart. A Löwdin charge depends on its basis, and suits only a comparison of the two places.", "clean_core": {"period_ang": 7.7, "in_7.70_ang_of_line": {"rings_of_3_4_5_or_7_atoms": {"5": 4, "7": 8}, "atoms_without_their_four_usual_neighbours": {}}, "shortest_and_longest_bonds_ang": {"Si–Si": [2.29, 2.52]}, "least_and_greatest_bond_angle_deg": [92, 126]}, "at_the_core": {"ang_from_the_core's_middle": 2.1, "clean_site's_Voronoi_volume_percent_over_the_crystal's": 1.9, "clean_site's_neighbours": {"Si": 4}, "electron's_potential_energy_at_the_clean_site_over_the_far_atoms'_eV": -0.13, "nearest_atoms": "6 Si at 2.38–2.84 Å", "ang_off_its_site": 1.75, "host_atoms_that_moved_over_0.3_bonds": 1, "Lowdin_charge_e": 0.24, "moment_added_to_the_cell_muB": 0.0, "atoms": ["W 0.00 0.00 0.00", "Si 1.67 -1.39 0.97", "Si -1.98 1.05 0.91", "Si -0.59 -2.37 0.04", "Si 1.01 1.64 1.56", "Si 1.53 0.72 -1.96", "Si -1.92 -1.22 1.70", "Si -0.42 -2.38 -2.45", "Si 1.74 -1.53 -2.66", "Si -2.89 1.75 -1.20", "Si 2.86 -2.38 -0.81", "Si -1.84 1.08 -3.27", "Si 0.46 3.91 0.52", "Si 0.42 1.64 -3.78"]}, "in_the_perfect_crystal": {"nearest_atoms": "4 Si at 2.44 Å", "ang_off_its_site": 0.0, "host_atoms_that_moved_over_0.3_bonds": 0, "Lowdin_charge_e": 0.45, "moment_added_to_the_cell_muB": 2.0, "guest's_Hirshfeld_moment_muB": 1.46, "relaxation_volume_from_the_cell's_pressure_ang3": 6.2, "atoms": ["W 0.00 0.00 0.00", "Si 1.15 -0.82 -1.99", "Si 1.15 -0.82 1.99", "Si 0.00 2.44 0.00", "Si -2.30 -0.81 0.00", "Si -0.01 0.00 3.87", "Si -0.01 0.00 -3.87", "Si -1.12 3.16 1.94", "Si 3.36 0.00 1.93", "Si 2.24 3.16 0.00", "Si -3.36 0.00 1.94", "Si -3.36 0.00 -1.94", "Si -1.12 3.16 -1.94", "Si -2.23 -3.17 0.00", "Si 1.12 -3.17 1.93", "Si 1.12 -3.17 -1.93", "Si 3.36 0.00 -1.93"]}}, "run_times": ["r²SCAN relaxation of the host alone in the dipole's cell, with a search for lower electronic states, in our DFT code (576 atoms): 301 s on 32 vCPUs (AMD EPYC).", "a search of a defect's sites and shapes, with the learned potential PET-MAD, 2 runs (576 atoms): 308 to 433 s each on 16 vCPUs (AMD EPYC).", "r²SCAN relaxation of the defect in the dipole's cell, with a search for lower electronic states, in our DFT code, 22 runs (576 atoms): 46 to 256 s each on one H100.", "relaxations with a learned potential, and not DFT, 9 runs (576 atoms): 5 to 12 s each on one shared H100.", "r²SCAN relaxation of the host after the guest has left, in the dipole's cell, with a search for lower electronic states, in our DFT code, 5 runs (576 atoms): 28 to 33 s each on one H100.", "HSE06 single point of the defect in the dipole's cell, with a search for lower electronic states, in our DFT code, 3 runs (576 atoms): 64 to 123 s each on one H100.", "HSE06 single point of the host alone in the dipole's cell, with a search for lower electronic states, in our DFT code (576 atoms): 44 s on one H200.", "r²SCAN relaxation of carriers that the clean core traps, in the dipole's cell, with a search for lower electronic states, in our DFT code, 2 runs (576 atoms): 362 to 719 s each on 32 vCPUs (AMD EPYC).", "dielectric-dependent r²SCAN hybrid single point of the defect in the dipole's cell, with a search for lower electronic states, in our DFT code (576 atoms): 1,705 s on 60 vCPUs (AMD EPYC).", "dielectric-dependent r²SCAN hybrid single point of the host alone in the dipole's cell, with a search for lower electronic states, in our DFT code (576 atoms): 59 s on one H200.", "r²SCAN relaxation of the host alone in the perfect supercell, with a search for lower electronic states, in our DFT code (576 atoms): 321 s on 32 vCPUs (AMD EPYC).", "r²SCAN relaxation of the defect in the perfect supercell, with a search for lower electronic states, in our DFT code, 14 runs (576 atoms): 43 to 161 s each on one H100.", "HSE06 single point of the defect in the perfect supercell, with a search for lower electronic states, in our DFT code, 3 runs (576 atoms): 59 to 161 s each on one H100.", "HSE06 single point of the host alone in the perfect supercell, with a search for lower electronic states, in our DFT code (576 atoms): 47 s on one H100.", "dielectric-dependent r²SCAN hybrid single point of the defect in the perfect supercell, with a search for lower electronic states, in our DFT code (576 atoms): 68 s on one H100.", "dielectric-dependent r²SCAN hybrid single point of the host alone in the perfect supercell, with a search for lower electronic states, in our DFT code (576 atoms): 56 s on one H200."]}